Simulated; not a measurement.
{"formula": "C14H11NO4", "space_group": "C2/c", "property": "effective masses", "method": {"name": "r²SCAN+rVV10 without spin–orbit coupling or phonons, as the bare bands' conductivity masses, averaged over each edge's carriers at 300 K", "program": "The DFT code and BoltzTraP2 26.3.1"}, "notes": ["A carrier's mass is the harmonic mean over directions.", "The distance to the next band is the least at one k-point, among the states within 0.1 eV of the edge.", "The remaining notes are on the crystal's structure and ground state.", "In a crystal of molecules, the gap in r²SCAN+rVV10 was typically 35 to 45% narrower than by G₀W₀ in our tests."], "caution": "Some of these results are doubtful; see the notes after them.", "structure": {"cell": {"a": 12.94, "b": 8.384, "c": 11.205, "beta": 112.86}, "sites": [["C", "8f", 0.0595, 0.2049, 0.0653], ["C", "8f", 0.0663, 0.4564, 0.1935], ["C", "8f", 0.1002, 0.3667, 0.107], ["C", "8f", 0.1071, 0.3869, 0.723], ["C", "8f", 0.1753, 0.4345, 0.0589], ["C", "8f", 0.1785, 0.3224, 0.6706], ["C", "8f", 0.2151, 0.4122, 0.5898], ["H", "4e", 0, 0.2654, 0.25], ["H", "8f", 0.0526, 0.0381, 0.9449], ["H", "8f", 0.0848, 0.3162, 0.79], ["H", "8f", 0.203, 0.3632, -0.0033], ["H", "8f", 0.2073, 0.2007, 0.6953], ["H", "8f", 0.2253, 0.1362, 0.4468], ["O", "8f", 0.0016, 0.1275, 0.1107], ["O", "8f", 0.0888, 0.146, 0.9737], ["N", "4e", 0, 0.3866, 0.25]], "relaxed_in": "r²SCAN+rVV10", "starting_structure": "a measured one from the Crystallography Open Database"}, "values": {"electron_mass_mₑ": 2.6, "electron_masses_by_direction_mₑ": {"along b": 1.9, "at 8° from the normal to the bc plane": 2.2, "at 8° from c": 5.2}, "electron_density_of_states_mass_mₑ": 2.7, "effective_density_of_conduction_states_at_300_K_per_cm3": 1.1e+20, "conduction_bottom_at": "Γ", "distance_to_the_next_conduction_band_eV": 0.0, "hole_mass_mₑ": 4.0, "hole_masses_by_direction_mₑ": {"at 8° from c": 1.6, "at 8° from the normal to the bc plane": 11, "along b": 24}, "hole_density_of_states_mass_mₑ": 5.4, "effective_density_of_valence_states_at_300_K_per_cm3": 3.1e+20, "valence_top_at": "Γ", "distance_to_the_next_valence_band_eV": 0.12}, "ground_state": {"method": "r²SCAN+rVV10", "program": "dft", "energy_above_hull_meV_per_atom": 179, "magnetic_order": "none"}, "notes_on_the_results": {"notes": ["The remaining notes are on the crystal's structure and ground state.", "Its volume ends 7% smaller than in the measured structure from which it began. The calculation leaves out thermal and zero-point expansion."], "on_the_method": {"known_error": "We have no test on crystals of molecules or on bands as narrow as its holes', whose masses depend strongly on the functional, and whose real carriers often hop as small polarons."}}, "run_times": {"this_property": ["r²SCAN+rVV10 single point with band energies, 5 runs (60 atoms, 18 k-points): from 16 s (bands at 30 k-points) to 57 s (bands at 320 k-points) on 16 vCPUs, summing to 3.0 min.", "BoltzTraP2, band interpolation and Boltzmann transport (60 atoms, 6 bands, 481 irreducible k-points): 4 s on 4 vCPUs (AMD EPYC).", "Together these used 48 vCPU-minutes."]}}